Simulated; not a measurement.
{"title": "HCl breaking the Si–Si back bond of (*Si)₂(*SiH)Si(OH), on Si(100)-(2×1), with one OH and one H on each dimer, and every OH on the same side of the row", "sort": "cleavage of a back bond", "process": "chemical etching, by neutral molecules or atoms in a vacuum, with no ions, light or solvent", "equation": "(*Si)₂(*SiH)Si(OH) + HCl(g) → (*Si)(*SiH)SiCl(OH) + *SiH", "notation": "A star marks an atom that is bound to the rest of the solid, a dot a dangling bond, and (g) one molecule or atom in the gas.", "surface": "Si(100)-(2×1), with one OH and one H on each dimer, and every OH on the same side of the row.", "molecules": ["HCl, hydrogen chloride"], "series": [{"series": "A molecule breaks one of a surface atom's bonds (the proton's relay: none; the surface: Si(100)-(2×1), with one OH and one H on each dimer, and every OH on the same side of the row; the site: 1; the bond: to *Si (a back bond); the atom's end groups: (OH); the atom's bonds to the solid: 3)", "what_changes": "the etchant", "here": "HCl"}, {"series": "A molecule breaks one of a surface atom's bonds (the etchant: HCl; the proton's relay: none; the surface: Si(100)-(2×1), with one OH and one H on each dimer, and every OH on the same side of the row; the site: 1; the atom's end groups: (OH); the atom's bonds to the solid: 3; the kind of bond: one to the solid)", "what_changes": "the bond", "here": "to *Si (a back bond)"}, {"series": "A molecule breaks one of a surface atom's bonds (the etchant: HCl; the proton's relay: none; the atom's end groups: (OH); the atom's bonds to the solid: 3; the kind of bond: one to the solid)", "what_changes": "the surface and its site, and where an atom has unlike bonds the one that breaks", "here": "Si(100)-(2×1), with one OH and one H on each dimer, and every OH on the same side of the row; site 1; (*Si)₂(*SiH)Si(OH); bond to *Si (a back bond)"}], "method": {"slab": "The slab was cut from the bulk crystal, with 7 atomic layers and an H-capped back. The lowest 2 layers and their H are held. The best arrangements from annealing with the learned potential PET-MAD-S were at most 0.01 eV lower in DFT. For this record DFT relaxed all but the 32 held atoms of the slab's 84 (Si₅₆H₂₄O₄), in a periodic cell of 10.87 by 10.87 Å at 90° (1.18 nm²) that is 25 Å high.", "dft": "Plane-wave PAW DFT, with a cutoff of 540 eV (around which the plane waves fade out), a 2×2 mesh of k-points shifted from Γ by 0.5 and 0.5 of a step, Gaussian smearing of 0.01 eV and a dipole correction. Each gas is one molecule in a box, at the same cutoff. Structures were converged on r²SCAN+rVV10's own forces, to 0.03 eV/Å unless a doubt says otherwise, by our optimiser, in which a learned potential only chooses the next point. Each energy is then a single point with a search for lower electronic states, magnetic ones included. The values in HSE06-D3(BJ), rev-vdW-DF2, RPBE and ωB97M-V are such single points on r²SCAN+rVV10's structures, and not those methods' own minima or saddles. RPBE has no dispersion term, so can put a state that dispersion binds, as it does a large adsorbed molecule, far too high.", "search": "Paths were searched with the potential PET-MAD (PET-MAD-S 1.6, learned from r²SCAN without spin), with D3(BJ) added. From 2 choices of reacting atoms it relaxed 181 poses with the bonds half made, tried to climb from 23 of them to saddles, and drove the bonds from 42 other starts, and found 8 paths, repeats included. 3 of the lowest paths were then tried in DFT. Each saddle has a negative curvature in DFT, and was followed down on both sides. A lower path, or another reaction altogether, may exist. Any barrier between the gas and the path's start wasn't searched for in DFT. Beside those counts, a second search from 26 new starts, with another learned potential, offered DFT one further path. The lowest product was also sought by a second search, from new starts. ", "clusters": "A value “on a cluster” is the slab's in ωB97M-V, plus the named method's less ωB97M-V's on H17ClOSi9, which is cut from each structure around the reacting atoms, with H on its 13 cut bonds. A gas is its own cluster. Those runs are the DFT code's, all-electron and scalar-relativistic, with the functionals in x2c-TZVPPall with added diffuse functions, and with no counterpoise correction. CCSD(T) is on restricted Hartree–Fock orbitals, with a frozen core and frozen natural orbitals, in x2c-TZVPPall, and MP2 adds the step to x2c-QZVPPall with diffuse functions, without extrapolating. Whatever the cluster leaves out, such as most of a molecule's binding by dispersion, stays the hybrid's. As a test of the cut, the change from r²SCAN+rVV10 to ωB97M-V in the barrier differs by 0.04 eV between cluster and slab, or 3% of that value.", "zero_point_terms": "They are harmonic, from the vibrations of 12 atoms at and around the reacting bonds, with all the others held.", "warnings": "The optimiser's points go through the program's interface for dynamics, which can warn of a trajectory's energy whenever the search jumps to an unrelated structure. A real change of electronic state at a given structure shows against its single point, and is then listed as a doubt."}, "known_errors": ["Where 17 saddles from the same search were set against experiments, mostly for small molecules on silicon and metals, r²SCAN+rVV10's energy from the gas was off by 0.38 eV on average (70% of their mean size), and too low in 16. Against seven measured activation energies of eliminations from silanes, halodisilanes and germanes in the gas, r²SCAN+rVV10 with zero-point terms was off by 0.18 eV on average (8%), and missed our mark on the changes between like reactions (0.28 eV off, or about 100% of their mean size). On those molecules ωB97M-V (7%) and CCSD(T) (5%) met our marks. The highest step of one atom's removal didn't predict the measured activation energies of eight whole etches of Si and SiO₂, and missed our mark. Three of those, all by halogens or their atoms, had a stage for which no path to a stable product was found, and the other five were off by 0.8 eV on average (about 80%).", "In a random 44 steps with a whole barrier, a harder search from another seed moved that by a mean 0.04 eV (3%), and lowered no highest saddle by over 0.05 eV, but in two it found only a barrier 0.3 or 0.5 eV (5 or 48%) higher. Of eight with a partial or stray path, it lowered one by 1.05 eV (75% of those barriers' mean). Of 11 with no barrier, it gave a saddle in one. ", "Energies are electronic ones, extrapolated to no smearing, with no zero-point, thermal or entropy terms and no spin–orbit coupling. They hold for this slab and coverage, and the slab's size wasn't varied for this case."], "reacting_bonds": {"mechanism_searched": "The reacting Si atom gains Cl, and the Si atom from which it parts gains H.", "site_and_mechanism": "directly", "bonds_to_form": ["Si49–Cl85", "Si48–H86"], "bonds_to_break": ["Cl85–H86", "Si49–Si48"]}, "outcome": "Two saddles were found on the path. On the way other bonds change, and later change back (in intermediate 1, Si49–H86 formed). ", "values": [{"quantity": "barrier", "definition": "The energy of saddle 1 less that of the path's start. It's the path's largest rise from a minimum to a later saddle.", "eV": {"r²SCAN+rVV10": 1.03, "CCSD(T) on a cluster": 1.28, "HSE06-D3(BJ)": 1.15, "rev-vdW-DF2": 0.99, "RPBE": 1.19, "ωB97M-V": 1.23}, "agreement": "The slab's 4 methods with dispersion span 0.24 eV, or 23% of r²SCAN+rVV10's value.", "zero_point_term_to_add_eV": {"r²SCAN+rVV10": -0.09}}, {"quantity": "saddle's energy from the gas", "definition": "The energy of saddle 1 less that of the reactants apart. It's negative where the saddle lies below the gas's level.", "eV": {"r²SCAN+rVV10": 0.5, "CCSD(T) on a cluster": 0.84, "HSE06-D3(BJ)": 0.61, "rev-vdW-DF2": 0.47, "RPBE": 1.12, "ωB97M-V": 0.77}, "agreement": "The slab's 4 methods with dispersion agree on the sign, and span 0.30 eV, or 60% of r²SCAN+rVV10's value. RPBE, without dispersion, has the same sign as r²SCAN+rVV10.", "zero_point_term_to_add_eV": {"r²SCAN+rVV10": -0.03}}, {"quantity": "reverse barrier", "definition": "The energy of saddle 1 less that of the path's end. It's the largest such rise on the way back from the path's end.", "eV": {"r²SCAN+rVV10": 1.1, "CCSD(T) on a cluster": 1.37, "HSE06-D3(BJ)": 1.12, "rev-vdW-DF2": 1.0, "RPBE": 1.05, "ωB97M-V": 1.43}, "agreement": "The slab's 4 methods with dispersion span 0.43 eV, or 39% of r²SCAN+rVV10's value.", "zero_point_term_to_add_eV": {"r²SCAN+rVV10": -0.1}}, {"quantity": "adsorption energy", "definition": "The energy of the path's start less that of the reactants apart. It's negative where the gas binds, before it reacts. Only places near the reacting sites were searched.", "eV": {"r²SCAN+rVV10": -0.53, "CCSD(T) on a cluster": -0.44, "HSE06-D3(BJ)": -0.54, "rev-vdW-DF2": -0.52, "RPBE": -0.07, "ωB97M-V": -0.46}, "agreement": "The slab's 4 methods with dispersion agree on the sign, and span 0.08 eV, or 15% of r²SCAN+rVV10's value. RPBE, without dispersion, has the same sign as r²SCAN+rVV10.", "zero_point_term_to_add_eV": {"r²SCAN+rVV10": 0.06}}, {"quantity": "reaction energy", "definition": "The energy of the path's end less that of the reactants apart. It's negative where the step releases energy. The product is the minimum in which this path ends, and may not be the lowest.", "eV": {"r²SCAN+rVV10": -0.6, "CCSD(T) on a cluster": -0.53, "HSE06-D3(BJ)": -0.5, "rev-vdW-DF2": -0.53, "RPBE": 0.07, "ωB97M-V": -0.66}, "agreement": "The slab's 4 methods with dispersion agree on the sign, and span 0.16 eV, or 27% of r²SCAN+rVV10's value. RPBE, without dispersion, has the opposite sign to r²SCAN+rVV10.", "zero_point_term_to_add_eV": {"r²SCAN+rVV10": 0.07}}], "rate_constants": {"about": "log₁₀ of rates in s⁻¹ over one saddle at one site, by harmonic transition-state theory. Each takes its method's energies, and r²SCAN+rVV10's quantum vibrations of the atoms that the zero-point terms cover, with those under 50 cm⁻¹ raised to that. The spread is that of the methods with dispersion. It isn't the whole error, since tunnelling, other paths, anharmonic motion and the other atoms' entropy are left out. None is given where a barrier is too low for the theory, or from a molecule that the method binds by under 3kT. They haven't been checked against measurements, and aren't rates of growth or etching.", "tables": [{"of": "From the gas over saddle 1. It's for a free site and an ideal gas at 1 Torr, and holds while adsorbed molecules mostly desorb again. None is given where they would mostly fill the site.", "rates": [{"celsius": 25, "log10_per_second": {"r²SCAN+rVV10": -5.3, "CCSD(T) on a cluster": -11.1, "HSE06-D3(BJ)": -7.2, "rev-vdW-DF2": -4.8, "RPBE": -15.9, "ωB97M-V": -10.0}, "spread_in_decades": 6.3}, {"celsius": 250, "log10_per_second": {"r²SCAN+rVV10": -1.9, "CCSD(T) on a cluster": -5.2, "HSE06-D3(BJ)": -3.0, "rev-vdW-DF2": -1.6, "RPBE": -7.9, "ωB97M-V": -4.6}, "spread_in_decades": 3.6}, {"celsius": 600, "log10_per_second": {"r²SCAN+rVV10": 0.0, "CCSD(T) on a cluster": -2.0, "HSE06-D3(BJ)": -0.7, "rev-vdW-DF2": 0.2, "RPBE": -3.6, "ωB97M-V": -1.6}, "spread_in_decades": 2.2}]}, {"of": "From the path's start over saddle 1. The molecule can desorb instead, so this doesn't rank gases by how readily they react.", "rates": [{"celsius": 25, "log10_per_second": {"r²SCAN+rVV10": -3.5, "CCSD(T) on a cluster": -7.6, "HSE06-D3(BJ)": -5.5, "rev-vdW-DF2": -2.7, "RPBE": null, "ωB97M-V": -6.9}, "spread_in_decades": 4.9}, {"celsius": 250, "log10_per_second": {"r²SCAN+rVV10": 3.6, "CCSD(T) on a cluster": 1.2, "HSE06-D3(BJ)": 2.4, "rev-vdW-DF2": 4.0, "RPBE": null, "ωB97M-V": 1.6}, "spread_in_decades": 2.8}, {"celsius": 600, "log10_per_second": {"r²SCAN+rVV10": 7.3, "CCSD(T) on a cluster": 5.9, "HSE06-D3(BJ)": 6.6, "rev-vdW-DF2": 7.6, "RPBE": null, "ωB97M-V": 6.2}, "spread_in_decades": 1.7}]}, {"of": "Backwards from the path's end over saddle 1.", "rates": [{"celsius": 25, "log10_per_second": {"r²SCAN+rVV10": -4.1, "CCSD(T) on a cluster": -8.7, "HSE06-D3(BJ)": -4.4, "rev-vdW-DF2": -2.4, "RPBE": -3.4, "ωB97M-V": -9.8}, "spread_in_decades": 7.4}, {"celsius": 250, "log10_per_second": {"r²SCAN+rVV10": 3.4, "CCSD(T) on a cluster": 0.8, "HSE06-D3(BJ)": 3.2, "rev-vdW-DF2": 4.3, "RPBE": 3.8, "ωB97M-V": 0.2}, "spread_in_decades": 4.1}, {"celsius": 600, "log10_per_second": {"r²SCAN+rVV10": 7.4, "CCSD(T) on a cluster": 5.8, "HSE06-D3(BJ)": 7.3, "rev-vdW-DF2": 8.0, "RPBE": 7.7, "ωB97M-V": 5.5}, "spread_in_decades": 2.5}]}]}, "notes": ["A separate search over sites and conformers found no product of this equation alone that lies more than 0.05 eV below this path's."], "states": {"about": "All of these are r²SCAN+rVV10's, unless a key names another method. An atom's number is its place in the cell, and a bonded neighbour is any atom within about 1.3 times the sum of the covalent radii, which at a saddle can be a mere contact. Energies count from the surface before the step, with any arriving gas far away. An imaginary wavenumber is from DFT's curvature along a direction that the optimiser's model gave, so its size is a lower limit. Stiff vibrations are the harmonic ones above 1300 cm⁻¹, of the atoms around the reacting bonds alone. Bader's charges are left out where their basins were doubtful, and on a slab with covalent bonds between like atoms, where their signs can mislead. Löwdin's are on another scale, and are too positive by the electrons that their orbitals miss, as their mean shows. A slab's gap and edges are those of the whole thin slab at its k-points, surface states and underside included, so they aren't the material's own. Those points omit Γ, so they can overstate even the slab's gap, and serve only to compare states. Where a molecule has no bound empty level, its LUMO is a state of its box. The dipole is the whole cell's, and is positive where its positive end is on top.", "in_order": [{"state": "the surface before the step", "is": "a minimum", "lengths_Å": {"Si49–Si48": 2.35}, "stiff_vibrations_per_cm": [2148, 3813], "bonded_neighbours_Å": {"Si48": "Si36 2.35, Si49 2.35, Si56 2.36, Si33 2.37", "Si49": "O73 1.67, Si48 2.35, Si41 2.36, Si52 2.42"}, "loewdin_charges_e": {"Si48": -0.06, "Si49": 0.62, "mean of all atoms": 0.04}, "gap_eV": {"r²SCAN+rVV10": 1.54, "HSE06-D3(BJ)": 1.99}, "band_edges_from_the_vacuum_eV": {"r²SCAN+rVV10": {"highest_filled": -4.92, "lowest_empty": -3.38}, "HSE06-D3(BJ)": {"highest_filled": -5.22, "lowest_empty": -3.23}}, "dipole_e_Å": 0.22}, {"state": "the arriving gas", "is": "a molecule of HCl", "lengths_Å": {"Cl85–H86": 1.28}, "stiff_vibrations_per_cm": [2974], "bonded_neighbours_Å": {"Cl85": "H86 1.28", "H86": "Cl85 1.28"}, "loewdin_charges_e": {"Cl85": -0.19, "H86": 0.28, "mean of all atoms": 0.05}, "homo_lumo_gap_eV": {"r²SCAN+rVV10": 7.77, "HSE06-D3(BJ)": 8.29}}, {"state": "the path's start", "is": "a minimum", "energy_eV": -0.53, "lengths_Å": {"Si49–Cl85": 3.97, "Si48–H86": 3.52, "Cl85–H86": 1.36, "Si49–Si48": 2.36}, "stiff_vibrations_per_cm": [1957, 2157, 3703], "bonded_neighbours_Å": {"Si48": "Si49 2.36, Si36 2.37, Si56 2.38, Si33 2.39", "Si49": "O73 1.70, Si41 2.35, Si48 2.36, Si52 2.41", "Cl85": "H86 1.36", "H86": "Cl85 1.36"}, "loewdin_charges_e": {"Si48": -0.05, "Si49": 0.57, "Cl85": -0.26, "H86": 0.27, "mean of all atoms": 0.04}, "gap_eV": {"r²SCAN+rVV10": 1.55, "HSE06-D3(BJ)": 1.99}, "dipole_e_Å": 0.03}, {"state": "saddle 1", "is": "a saddle", "energy_eV": 0.5, "lengths_Å": {"Si49–Cl85": 3.39, "Si48–H86": 1.69, "Cl85–H86": 1.85, "Si49–Si48": 2.65}, "angles_deg": {"H86–Cl85–Si49": 25, "Si48–Si49–Cl85": 63, "Cl85–H86–Si48": 132, "Si49–Si48–H86": 45}, "imaginary_wavenumber_per_cm": 574, "stiff_vibrations_per_cm": [1353, 2175, 3592], "bonded_neighbours_Å": {"Si48": "H86 1.69, Si36 2.37, Si56 2.37, Si33 2.39, Si49 2.65", "Si49": "O73 1.63, H86 1.87, Si41 2.36, Si52 2.40, Si48 2.65", "Cl85": "none", "H86": "Si48 1.69, Si49 1.87"}, "loewdin_charges_e": {"Si48": 0.07, "Si49": 0.74, "Cl85": -0.46, "H86": 0.07, "mean of all atoms": 0.04}, "gap_eV": {"r²SCAN+rVV10": 1.57, "HSE06-D3(BJ)": 2.01}, "dipole_e_Å": -0.26}, {"state": "intermediate 1", "is": "a minimum", "energy_eV": 0.22, "lengths_Å": {"Si49–Cl85": 3.62, "Si48–H86": 1.58, "Cl85–H86": 2.81, "Si49–Si48": 3.11}, "other_bonds_since_the_reactants": "Si49–H86 formed"}, {"state": "saddle 2", "is": "a saddle", "energy_eV": 0.44, "lengths_Å": {"Si49–Cl85": 2.89, "Si48–H86": 1.56, "Cl85–H86": 2.62, "Si49–Si48": 3.18}, "angles_deg": {"H86–Cl85–Si49": 34, "Si48–Si49–Cl85": 60, "Cl85–H86–Si48": 90, "Si49–Si48–H86": 5}, "imaginary_wavenumber_per_cm": 151, "stiff_vibrations_per_cm": [2006, 2171, 3740], "bonded_neighbours_Å": {"Si48": "H86 1.56, Si36 2.34, Si56 2.34, Si33 2.35", "Si49": "O73 1.63, H86 1.63, Si41 2.36, Si52 2.40", "Cl85": "none", "H86": "Si48 1.56, Si49 1.63"}, "loewdin_charges_e": {"Si48": 0.25, "Si49": 0.87, "Cl85": -0.57, "H86": -0.13, "mean of all atoms": 0.04}, "gap_eV": {"r²SCAN+rVV10": 1.46, "HSE06-D3(BJ)": 1.92}, "dipole_e_Å": -0.18}, {"state": "the path's end", "is": "a minimum", "energy_eV": -0.6, "lengths_Å": {"Si49–Cl85": 2.11, "Si48–H86": 1.49, "Cl85–H86": 2.64, "Si49–Si48": 3.64}, "stiff_vibrations_per_cm": [2147, 2159, 3623], "bonded_neighbours_Å": {"Si48": "H86 1.49, Si36 2.33, Si33 2.34, Si56 2.36", "Si49": "O73 1.65, Cl85 2.11, Si52 2.40, Si41 2.42", "Cl85": "Si49 2.11", "H86": "Si48 1.49"}, "loewdin_charges_e": {"Si48": 0.1, "Si49": 0.86, "Cl85": -0.28, "H86": -0.09, "mean of all atoms": 0.04}, "gap_eV": {"r²SCAN+rVV10": 1.67, "HSE06-D3(BJ)": 2.12}, "dipole_e_Å": 0.02}]}, "structures": {"about": "Positions in Å of the reacting groups and the atoms that hold them, with the vacuum along +z. The minima and saddles are r²SCAN+rVV10's. The slab is periodic in its plane, so two bonded atoms may be printed a cell apart.", "the path's start": "Si33 0.00 5.43 12.51; Si36 2.71 2.73 12.28; Si41 4.17 6.71 13.63; Si48 1.41 4.00 13.80; Si49 3.28 4.95 14.90; Si52 4.95 3.22 14.94; Si56 0.47 2.16 14.97; O73 2.93 5.52 16.46; Cl85 0.17 5.44 17.32; H86 1.48 5.52 16.98", "saddle 1": "Si33 -0.02 5.44 12.49; Si36 2.77 2.73 12.27; Si41 4.14 6.72 13.72; Si48 1.35 3.93 13.73; Si49 3.43 4.91 15.06; Si52 5.02 3.12 14.92; Si56 0.46 2.12 14.98; O73 3.33 5.16 16.67; Cl85 0.36 5.55 16.36; H86 1.56 4.90 15.10", "saddle 2": "Si33 -0.03 5.48 12.46; Si36 2.72 2.68 12.20; Si41 4.20 6.78 13.81; Si48 1.26 3.87 13.59; Si49 3.65 5.05 15.32; Si52 5.07 3.15 14.98; Si56 0.47 2.19 15.00; O73 3.72 5.25 16.93; Cl85 0.92 5.71 16.00; H86 2.51 4.48 14.31", "the path's end": "Si33 -0.05 5.44 12.39; Si36 2.73 2.70 12.21; Si41 4.22 6.74 13.89; Si48 1.33 3.97 13.58; Si49 4.03 5.15 15.71; Si52 5.08 3.11 15.04; Si56 0.50 2.24 14.95; O73 5.17 5.58 16.82; Cl85 2.26 5.13 16.87; H86 2.30 4.88 14.24"}, "run_times": ["search for the step's paths with the learned potential PET-MAD and D3(BJ) (86 atoms): 4,840 s on 16 vCPUs (AMD EPYC).", "starts for a second search with the learned potential PET-MAD and D3(BJ) (86 atoms): 304 s on 8 vCPUs (AMD EPYC).", "searches for saddles and their ends with a learned potential, and not DFT (86 atoms): 76 s on one shared H100.", "single points on a second search's paths with the learned potential PET-MAD and D3(BJ) (86 atoms): 59 s on 4 vCPUs (AMD EPYC).", "r²SCAN+rVV10 relaxation, with the learned potential PET-MAD choosing the steps, 10 runs (84 to 86 atoms): 34 to 79 s each on 16 vCPUs (AMD EPYC, Intel Xeon).", "r²SCAN+rVV10 single point, with a search for lower electronic states, 18 runs (84 to 86 atoms): 50 to 117 s each on 16 vCPUs (AMD EPYC, Intel Xeon, Intel Xeon 6975P-C).", "r²SCAN+rVV10 relaxation of a molecule in the DFT code, with the learned potential PET-MAD choosing the steps (2 atoms): 11 s on 8 vCPUs (AMD EPYC).", "r²SCAN+rVV10 single point of a molecule in the DFT code, with a search for lower electronic states (2 atoms): 15 s on 8 vCPUs (AMD EPYC).", "r²SCAN+rVV10 search for saddles and their ends in the DFT code, with the learned potential PET-MAD choosing the steps (86 atoms): 821 s on 16 vCPUs (AMD EPYC).", "search for the lowest product with the learned potential PET-MAD and D3(BJ) (86 atoms): 214 s on 16 vCPUs (AMD EPYC).", "first guesses at the step's saddles with the learned potential PET-MAD and D3(BJ) (86 atoms): 196 s on 16 vCPUs (Intel Xeon).", "relaxations with a learned potential, and not DFT (86 atoms): 24 s on one shared H100.", "checks of the proposed structures with the learned potential PET-MAD and D3(BJ) (86 atoms): 20 s on 8 vCPUs (AMD EPYC).", "rev-vdW-DF2 single point, with a search for lower electronic states, 2 runs (84 to 86 atoms): 54 s each on 16 vCPUs (AMD EPYC).", "RPBE single point, with a search for lower electronic states, 2 runs (84 to 86 atoms): 24 to 28 s each on 16 vCPUs (AMD EPYC).", "HSE06-D3(BJ) single point, with a search for lower electronic states, 2 runs (84 to 86 atoms): 12 to 17 s each on one H200.", "ωB97M-V single point, with a search for lower electronic states, 2 runs (84 to 86 atoms): 30 to 31 s each on one H200.", "rev-vdW-DF2 single point of a molecule in the DFT code, with a search for lower electronic states (2 atoms): 12 s on 8 vCPUs (AMD EPYC).", "RPBE single point of a molecule in the DFT code, with a search for lower electronic states (2 atoms): 6 s on 8 vCPUs (AMD EPYC).", "HSE06-D3(BJ) single point of a molecule in the DFT code, with a search for lower electronic states (2 atoms): 14 s on 8 vCPUs (AMD EPYC).", "ωB97M-V single point of a molecule in the DFT code, with a search for lower electronic states (2 atoms): 33 s on 8 vCPUs (AMD EPYC).", "rev-vdW-DF2 single points on 3 structures in the DFT code, with a search for lower electronic states (86 atoms): 149 s on 16 vCPUs (AMD EPYC).", "RPBE single points on 3 structures in the DFT code, with a search for lower electronic states (86 atoms): 86 s on 16 vCPUs (AMD EPYC).", "HSE06-D3(BJ) single points on 3 structures in the DFT code, with a search for lower electronic states (86 atoms): 37 s on one H200.", "ωB97M-V single points on 3 structures in the DFT code, with a search for lower electronic states (86 atoms): 97 s on one H200.", "r²SCAN+rVV10 force constants by finite differences in the DFT code, 9 runs (84 to 86 atoms): 335 to 667 s each on 16 vCPUs (AMD EPYC, Intel Xeon).", "r²SCAN+rVV10 force constants by finite differences in the DFT code (2 atoms): 27 s on 8 vCPUs (AMD EPYC).", "r²SCAN+rVV10 search for a saddle and its ends in the DFT code, with the learned potential PET-MAD choosing the steps, 2 runs (86 atoms): 208 to 408 s each on 16 vCPUs (AMD EPYC, Intel Xeon).", "rev-vdW-DF2 single points on 4 structures in the DFT code, with a search for lower electronic states (86 atoms): 140 s on 16 vCPUs (AMD EPYC).", "RPBE single points on 4 structures in the DFT code, with a search for lower electronic states (86 atoms): 237 s on 16 vCPUs (AMD EPYC).", "HSE06-D3(BJ) single points on 4 structures in the DFT code, with a search for lower electronic states (86 atoms): 85 s on one H100.", "ωB97M-V single points on 4 structures in the DFT code, with a search for lower electronic states (86 atoms): 136 s on one H100.", "single points of a molecule or a capped cluster in HSE06-D3(BJ), ωB97M-V, r²SCAN+rVV10, in a triple-zeta basis, in the DFT code, 6 runs (2 to 28 atoms): 3 to 34 s each on 8 vCPUs (AMD EPYC).", "CCSD(T) of a molecule or a capped cluster in a triple-zeta basis, with MP2 in a quadruple-zeta one, in the DFT code, 5 runs (26 to 28 atoms): 171 to 351 s each on 32 vCPUs (AMD EPYC, Intel Xeon).", "CCSD(T) of a molecule or a capped cluster in a triple-zeta basis, with MP2 in a quadruple-zeta one, in the DFT code (2 atoms): 3 s on 8 vCPUs (AMD EPYC)."]}